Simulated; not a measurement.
{"formula": "LiBr", "space_group": "Fm-3m", "property": "the elastic constants, and the bulk, shear and Young's moduli", "method": {"name": "small strains, starting from the crystal as relaxed in PBE", "program": "our DFT code", "run_in": "PBE", "as_run": ["Our DFT code strained the relaxed crystal, in PBE."], "in_general": "The cell is strained slightly along each independent direction, its atoms are relaxed, and the elastic constants are read from the stresses, in the ground state's own method and magnetic order. The moduli are Hill's means for a dense polycrystal at 0 K. They say how a perfect crystal gives at first, and nothing of when it yields or breaks. Our DFT code, VASP or ABINIT gives the forces and stresses, and our own scripts fit the constants to them. Outside our DFT code they also relax the atoms, and they correct VASP's stress for its cutoff."}, "notes": ["Our DFT code strained the relaxed crystal, in PBE."], "structure": {"cell": {"a": 5.51}, "sites": [["Li", "4a", 0, 0, 0], ["Br", "4b", 0.5, 0.5, 0.5]], "relaxed_in": "PBE", "starting_structure": "a measured one from the Crystallography Open Database"}, "values": {"bulk_modulus_in_GPa": 26, "shear_modulus_in_GPa": 16, "Young's_modulus_in_GPa": 40}, "notes_on_the_results": {"notes": ["Elastic constants in GPa (atoms relaxed under strains of about 1%): C₁₁ = 42.2, C₁₂ = 17.6, C₄₄ = 19.2.", "A polycrystal, by Hill's mean: bulk modulus 25.8 GPa, shear modulus 16.1 GPa, Young's modulus 39.9 GPa, Poisson's ratio 0.24."]}, "run_times": {"this_calculation": ["Our DFT code, PBE relaxation in a fixed cell for the elastic constants, 2 runs (2 atoms, 432 k-points, 1 step): 2 to 5 s each on 4 vCPUs (Intel Xeon)."]}}